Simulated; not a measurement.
{"formula": "Sr4RhTaO8", "space_group": "Cmmm", "property": "lattice thermal conductivity", "of": {"temperature_K": 600}, "method": {"name": "the phonons' Boltzmann equation with three-phonon, four-phonon and isotope scattering, and wave-like tunnelling between branches, on forces from r²SCAN", "program": "The DFT code, phono3py 4.13 and FourPhonon 1.3, with our own scripts for the force constants", "known_error": "In our tests near 300 K, some in PBEsol, crystals that were too anharmonic for this method or had imaginary modes came out at 0.3 to 4 times the measured value."}, "notes": ["The crystal is taken as perfectly ordered, and any mixing of its elements on one kind of site, as in a solid solution, would usually lower the conductivity, and greatly if their masses differ widely.", "An element's sites are numbered in the order in which the structure lists them.", "Wavevectors q are in the reciprocal axes of the conventional cell. After ≡ comes the shortest equivalent one.", "The values leave out spin–orbit coupling.", "The remaining notes are on the crystal's structure and ground state.", "In our tests on compounds of Rh, Ir, Pd, Pt or Au with oxygen or a halogen, the gap in r²SCAN was typically 30 to 50% narrower than HSE06's, which may itself be too wide."], "caution": "Some of these results are doubtful; see the notes after them.", "values": {"conductivity_W_per_m_K": null}, "structure": {"cell": {"a": 5.574, "b": 12.697, "c": 5.568}, "sites": [["Sr", "4i", 0, 0.3524, 0], ["Sr", "4j", 0, 0.1453, 0.5], ["Rh", "2a", 0, 0, 0], ["Ta", "2c", 0.5, 0, 0.5], ["O", "4i", 0, 0.1642, 0], ["O", "4j", 0, 0.34, 0.5], ["O", "8o", 0.2529, 0, 0.2539]], "relaxed_in": "r²SCAN", "starting_structure": "a guess, made by putting other elements into another crystal's structure, and relaxing or resizing it with learned potentials"}, "ground_state": {"method": "r²SCAN", "program": "dft", "energy_above_hull_meV_per_atom": 0, "magnetic_order": "none"}, "notes_on_the_results": {"notes": ["The conductivity isn't settled, since at 600 K the calculated widths of its phonons are on average 8.8% of their frequencies, and we trust this perturbation theory only up to 8%. Without four-phonon scattering, whose calculated rates are unsure once they are so high, the mean width would be 5.3%. The fitted force constants give no imaginary phonon.", "The solution itself came to 1.77 W/(m K), as a mean over directions. That and the figures below may be far off, and count as no values. In our tests, crystals that were too anharmonic mostly came out at 0.4 to 0.9 times their measured conductivities, but CuI at 4 times. The force constants were fitted to the forces in 100 randomly displaced supercells, with Born charges found by perturbation theory with r²SCAN.", "By direction, the solution came to 1.93 W/(m K) along a, 1.50 along b and 1.88 along c.", "The heat capacity is 2.77 MJ/(m³ K). In displacements as large as classical thermal motion's, the cubic forces are 20% of the harmonic ones. The strongest bonds set that figure, which says little of a loosely held atom. Over all the modes, most of which carry little heat, the phonons' widths are on average 8.8% of their frequencies, and would be 5.3% without four-phonon scattering. Four-phonon collisions make 29% of the scattering of those that carry the heat.", "Half of the heat is carried by phonons below 90 cm⁻¹, and nine tenths below 675, in a spectrum that reaches 884. Half is carried by free paths of over 2.5 nm, in modes that hold 1.6% of the heat capacity. Half is carried by phonons that are faster than 3.0 km/s, and half by those that live longer than 0.79 ps. These medians follow whichever modes still carry the heat, so more scattering can raise them.", "By frequency, in steps of 100 cm⁻¹ from zero, the shares of the heat are 52, 19, 5, 7, 1, 6, 2 and 7%, with 1% above 800. By branch, counted from the lowest at each wavevector, the first 6 carry 17, 23, 9, 2, 1 and 1%, and the other 36 together 47%.", "These are the 8 modes with the largest shares of the heat on this mesh of 486 wavevectors, each with its number of equivalent wavevectors, its frequency, speed and lifetime, and their joint share: branch 2 at q = (0, 0, 1/9), ×2, 28 cm⁻¹, 4.0 km/s, 21 ps, 4.1%; branch 2 at q = (1/9, 0, 0), ×2, 28 cm⁻¹, 4.0 km/s, 19 ps, 3.6%; branch 1 at q = (1/9, 0, 0), ×2, 21 cm⁻¹, 3.1 km/s, 25 ps, 2.9%; branch 3 at q = (0, 1/3, 0), ×2, 55 cm⁻¹, 6.0 km/s, 4.4 ps, 2.7%; branch 2 at q = (0, 1/3, 1/9), ×4, 38 cm⁻¹, 3.5 km/s, 7.9 ps, 2.6%; branch 1 at q = (0, 1/3, 0), ×2, 26 cm⁻¹, 2.9 km/s, 15 ps, 2.2%; branch 3 at q = (0, 0, 1/9), ×2, 40 cm⁻¹, 5.8 km/s, 5.1 ps, 2.0%; branch 2 at q = (1/9, 0, 1/9), ×4, 29 cm⁻¹, 3.1 km/s, 8.3 ps, 1.8%. The modes nearest Γ also stand for the longer waves that the mesh misses, so their shares, and those of the lowest frequencies, depend on the mesh. The four-phonon rates are sampled at random, so the lifetime and share of a mode that is scattered mostly that way can be far off.", "It would be 40% higher without four-phonon scattering, the same with one isotope of each element, and 1% lower by relaxation times, which treat every collision as resisting the flow. Tunnelling between modes gives 34% of it, or 0.61 W/(m K), which is left out of the shares of the heat above. Our own correction for the longest sound waves, which phono3py's mesh samples poorly, gives 9% of the conductivity. In grains of 100 nm, whose walls scatter every phonon, it is 1.63 W/(m K), or 92% as much. That includes 0.61 W/(m K) of tunnelling, which was calculated again with the walls' scattering added to the modes' widths. Of the heat in those grains, tunnelling aside, half is carried below 118 cm⁻¹ and nine tenths below 695, and the lowest three branches carry 41%. With tunnelling, the conductivity within such a grain is 1.76 W/(m K) along a, 1.40 along b and 1.71 along c. Tunnelling isn't calculated again for the mean values without four-phonon scattering and with one isotope of each element, but is held at 0.61 W/(m K).", "By the fitted force constants, the lowest optical mode at Γ is 57 cm⁻¹, moving the atoms mostly along c, with 54% of its kinetic energy on O (22% on O1 and 17% on O3) and 46% on Sr (41% on Sr2); and the lowest mode of the waves that double the cell, at the zone-boundary point q = (1, 0, 0) ≡ (0, 1, 0), is 56 cm⁻¹, moving the atoms mostly along a, with 53% of its kinetic energy on Sr (52% on Sr1) and 47% on O (16% on O1 and 16% on O2). A mode can be low because its atoms are heavy, so these shares needn't show which atom is held most loosely.", "At 600 K its phonons are strongly damped. Heat then also shifts their frequencies, which is left out, and can change the value by a third or more.", "A separate calculation of its harmonic spectrum, by frozen waves, found no imaginary mode at its own wavevectors."]}, "run_times": {"this_property": ["Drawing of randomly displaced supercells: 2 s on 4 vCPUs (AMD EPYC).", "r²SCAN single point, 102 runs: from 8 s (42 atoms, 12 k-points) to 29 s (70 atoms, 18 k-points) on 16 vCPUs (AMD EPYC), summing to 25 min.", "r²SCAN single point, 2 runs (42 atoms, 9 k-points): 22 s each on 4 vCPUs (AMD EPYC).", "r²SCAN DFPT permittivity and Born charges with their ground state (14 atoms, 96 k-points, further k-points of its own for the field's response): 24 s on 16 vCPUs (AMD EPYC).", "phono3py and FourPhonon, phonon Boltzmann transport with three-phonon scattering and randomly sampled four-phonon processes, after a fit of force constants to given forces (14 atoms, 486 three-phonon q-points): 3.6 min on 16 vCPUs (AMD EPYC).", "Together these used 7.8 vCPU-hours."]}}